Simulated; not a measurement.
{"material": "amorphous Si₇₈Ge₁₂Al₁₀ oxide", "nominal_atomic_percent": {"Al": 3.39, "Ge": 4.07, "O": 66.1, "Si": 26.44}, "how_its_cells_were_made": "The learned potential PET-MAD-S 1.6 cooled 6 melts of about 100 atoms (starting temperature 4200 to 4500 K) at 92 to 99 K/ps, with its pressure corrected to DFT's, to 45% of their starting temperature, and then to 300 K in a few ps. VASP, in r²SCAN+rVV10 without spin, then relaxed each glass's atoms and volume at 0 K. Springs kept the hot anions from pairing. So fast a quench leaves more disorder than a real glass has, and the composition may really crystallise or unmix.", "cell": "Number 3 of 5. One cell's values scatter about the glass's.", "atoms_in_the_cell": {"Al": 2, "Ge": 4, "O": 65, "Si": 27}, "structure": {"method": "A learned potential's quench, last relaxed in r²SCAN+rVV10 by our DFT code.", "cubic_cell_side_angstrom": 11.476, "positions_angstrom": {"Al": [[10.83, 6.01, 10.29], [2.79, 4.22, 4.26]], "Ge": [[9.84, 3.06, 8.31], [8.5, 6.96, 2.76], [4.95, 3.53, 6.72], [6.67, 2.59, 3.97]], "O": [[4.24, 0.28, 5.95], [3.66, 4.52, 2.81], [5.49, 4.69, 7.89], [6.31, 2.95, 5.59], [8.99, 1.61, 7.88], [8.76, 10.36, 3.86], [6.14, 11.11, 9.7], [0.44, 9.9, 2.72], [0.05, 2.16, 0.12], [4.42, 2.19, 7.68], [4.45, 7.03, 7.44], [6.09, 8.58, 0.14], [11.11, 9.25, 0.34], [8.67, 10.64, 8.64], [10.42, 0.13, 1.33], [11.45, 7.4, 3.68], [11.26, 6.03, 6.02], [10.74, 2.36, 2.67], [0.05, 2.61, 8.56], [6.17, 10.72, 4.53], [7.55, 1.19, 3.56], [3.81, 11.21, 8.42], [10.13, 4.79, 11.39], [8.86, 6.51, 7.01], [6.85, 10.57, 1.99], [8.59, 8.96, 6.08], [1.09, 3.96, 1.67], [2.56, 1.96, 0.6], [4.42, 9.11, 9.79], [8.88, 6.98, 4.45], [3.29, 5.6, 0.3], [11.04, 9.5, 5.09], [1.9, 5.91, 4.41], [3.75, 4.06, 5.65], [8.78, 3.49, 9.62], [1.76, 3.9, 10.55], [9.03, 2.4, 0.63], [6.51, 10.79, 7.14], [3.85, 11.41, 11.04], [3.24, 5.51, 9.17], [5.55, 5.72, 1.52], [11.02, 4.83, 3.64], [1.45, 3.14, 4.12], [7.43, 4.34, 0.23], [11.16, 0.05, 8.27], [6.88, 8.76, 8.98], [9.77, 7.37, 1.67], [9.7, 4.02, 6.85], [7.96, 5.32, 2.6], [9.81, 7.4, 10.49], [2.08, 8.59, 4.33], [4.75, 9.19, 6.08], [10.74, 5.49, 8.63], [6.29, 3.4, 2.54], [6.6, 7.24, 5.86], [1.96, 1.17, 7.29], [1.49, 11.03, 0.66], [1.67, 0.85, 9.83], [7.2, 8.08, 2.46], [5.54, 6.65, 9.78], [4.22, 7.0, 4.84], [3.32, 7.08, 2.43], [8.52, 9.3, 0.43], [9.56, 11.32, 6.18], [1.04, 6.39, 10.56]], "Si": [[10.39, 1.74, 1.2], [8.2, 7.41, 5.86], [0.2, 6.02, 4.48], [2.9, 7.24, 3.97], [2.38, 0.57, 11.26], [7.09, 10.34, 8.6], [0.33, 3.52, 3.05], [0.52, 8.9, 3.94], [4.68, 5.94, 8.6], [9.8, 8.3, 0.3], [7.14, 9.15, 1.23], [10.17, 5.56, 7.15], [3.55, 0.87, 7.32], [9.62, 0.14, 7.77], [5.42, 10.63, 5.96], [9.51, 10.01, 5.28], [5.76, 8.23, 10.06], [4.55, 10.73, 9.77], [5.04, 7.62, 6.08], [0.83, 1.19, 8.49], [2.3, 5.43, 10.5], [7.33, 11.02, 3.47], [6.79, 4.73, 1.66], [0.11, 10.47, 1.24], [8.9, 3.79, 11.21], [1.38, 3.05, 0.36], [3.93, 5.7, 1.76]]}}, "density": {"method": "The volume that VASP's r²SCAN+rVV10 gave after the learned potential's quench.", "known_error": "It was 4% from the measured density (root mean square) in 45 oxide glasses and dense films.", "g_per_cm3": 2.35}, "thermal_conductivity": {"method": "Calculated by the harmonic theory of Allen and Feldman, in r²SCAN+rVV10 without spin, by our plane-wave PAW DFT code. That relaxed the cell's atoms again at its volume, to 0.003 eV/Å, and found its force constants by perturbation theory, at 500 eV and Γ. They were interpolated to 4×4×4 wavevectors, with the long-ranged forces of the Born charges. A mode's diffusivity sums its couplings to the others by the heat flux, and we gave that sum's delta function a Gaussian's standard deviation of 1.5 meV, which is four spacings of the lower half of the modes. The modes have Bose–Einstein statistics, and the structure is frozen at every temperature. Anharmonicity, the long free paths of sound waves, any electrons' heat and a film's interfaces are left out.", "known_error": "It usually reads low, and it failed its check on films. For about 55 bulk oxide glasses at room temperature, it gave a median 0.8 of the measured value, and 0.65 to 1.1 for eight in ten. About a quarter of those were measured as diffusivities, which we multiplied by our own heat capacities. For 19 oxide and nitride films the median was 0.8 too, but that range was 0.5 to 1.6, and it predicted the changes between one laboratory's films no better than assuming none. In–Zn and In–Ga–Zn oxides read 0.45 to 0.75, and no oxide of Hf or Zr could be checked. Other temperatures are nearly unchecked, and the cold values can be much lower still, as Si₃N₄'s was at 100 K.", "at_300_k_w_per_m_k": 0.834, "along_x_y_and_z_at_300_k_w_per_m_k": [0.841, 0.786, 0.875], "by_temperature_w_per_m_k": {"100 K": 0.445, "150 K": 0.6, "200 K": 0.703, "250 K": 0.778, "300 K": 0.834, "400 K": 0.913, "500 K": 0.963, "600 K": 0.996}}, "dielectric_response": {"method": "Perturbation theory in r²SCAN+rVV10 by our DFT code, on a shifted 2×2×2 mesh, with the ions' part from the harmonic modes at Γ. One soft mode can dominate that part in a cell.", "known_error": "These weren't themselves checked against measurements. In 356 oxide cells both constants were a median 2% above those of a method in VASP, whose static constant erred by about 25% against measured oxides. That one was 1.6 to 1.8 times too high for five of nine films with much La or Zr, and only 0.4 to 0.6 of the four highest measured constants, those of Nb₂O₅, SrTa₂O₆, LaLuO₃ and a bismuth borate.", "electronic_dielectric_constant": 2.18, "static_dielectric_constant": 4.04, "mean_born_charges_e": {"Al": 2.6, "Ge": 3.09, "O": -1.59, "Si": 3.18}}, "notes_on_the_results": {"remarks": ["One melt gave no relaxation. The relaxation stalled."]}, "run_times": ["r²SCAN+rVV10 relaxation, perturbation theory with a field and Allen–Feldman sums in our DFT code (98 atoms): 467 s on 16 vCPUs (AMD EPYC)."]}